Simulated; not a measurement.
{"series": "A molecule parts over two of the surface's atoms (the etchant: HCl; the surface: amorphous InGaZnO₄ with 6.9 OH per nm²; the atoms to which its halves are drawn: Ga and OH)", "what_changes": "the proton's relay", "about": "These values are gathered from the members' own records, and the series may have further members that aren't given here. A pair of members is compared in the methods that have both. The methods disagree on it if two put it in opposite orders, each by more than any stated margin, and it's otherwise too close to tell if one is within that margin. Signs are counted likewise. A percentage is null where the mean size is within the margin. Agreement between methods doesn't show that they're right.", "quantities": [{"quantity": "the adsorption energy, in eV"}, {"quantity": "the reaction energy, in eV", "methods_and_checks": ["Plane-wave PAW DFT on slabs in the DFT code, with no zero-point terms. A learned potential proposed the structures, r²SCAN+rVV10 converged them, and any other method is a single point on those. This sort of step hasn't been checked against measurements. Where 17 saddles from the same search were set against experiments, mostly for small molecules on silicon and metals, r²SCAN+rVV10's energy from the gas was off by 0.38 eV on average (70% of their mean size), and too low in 16. RPBE has no dispersion term, so can put a state that dispersion binds, as it does a large adsorbed molecule, far too high. The methods' agreement is therefore also counted without it. A relay comes back unchanged, so it can't change this energy. Any differences here only show which forms of the surface and the product each case's search found."], "members": [{"member": "H₂O", "note": "Its own record lists a doubt. It's to the lowest product found, which is at another bond or site than the path. The path's own is -0.75 eV in r²SCAN+rVV10. r²SCAN+rVV10 chose that product, and in RPBE the record's other one is lower.", "r²SCAN+rVV10": -0.8, "HSE06-D3(BJ)": -0.9, "rev-vdW-DF2": -0.75, "RPBE": -0.73, "ωB97M-V": -0.82}, {"member": "none", "note": "Its own record lists a doubt.", "r²SCAN+rVV10": -0.75, "HSE06-D3(BJ)": -0.85, "rev-vdW-DF2": -0.76, "RPBE": -0.83, "ωB97M-V": -0.78}], "agreement": {"margin": 0.03, "all methods but RPBE": {"on_each_member's_sign": {"agree": 2, "disagree": 0}, "on_each_pair's_order": {"agree": 0, "disagree": 0, "too_close_to_tell": 1}}, "all methods": {"on_each_member's_sign": {"agree": 2, "disagree": 0}, "on_each_pair's_order": {"agree": 0, "disagree": 1}}, "HSE06-D3(BJ) against r²SCAN+rVV10": {"on_each_member's_sign": {"agree": 2, "disagree": 0}, "on_each_pair's_order": {"agree": 1, "disagree": 0}, "mean_difference": -0.1, "mean_absolute_difference_as_percent_of_the_mean_size": 12.9, "mean_absolute_difference_in_changes_between_members_as_percent_of_their_mean_size": 0.0}, "rev-vdW-DF2 against r²SCAN+rVV10": {"on_each_member's_sign": {"agree": 2, "disagree": 0}, "on_each_pair's_order": {"agree": 0, "disagree": 0, "too_close_to_tell": 1}, "mean_difference": 0.02, "mean_absolute_difference_as_percent_of_the_mean_size": 3.9, "mean_absolute_difference_in_changes_between_members_as_percent_of_their_mean_size": 120.0}, "ωB97M-V against r²SCAN+rVV10": {"on_each_member's_sign": {"agree": 2, "disagree": 0}, "on_each_pair's_order": {"agree": 1, "disagree": 0}, "mean_difference": -0.025, "mean_absolute_difference_as_percent_of_the_mean_size": 3.2, "mean_absolute_difference_in_changes_between_members_as_percent_of_their_mean_size": 20.0}, "RPBE against r²SCAN+rVV10": {"on_each_member's_sign": {"agree": 2, "disagree": 0}, "on_each_pair's_order": {"agree": 0, "disagree": 1}, "mean_difference": -0.005, "mean_absolute_difference_as_percent_of_the_mean_size": 9.7, "mean_absolute_difference_in_changes_between_members_as_percent_of_their_mean_size": 300.0}}}]}